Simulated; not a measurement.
{"material": "an amorphous solid of 26.0% H, 37.7% N, 36.4% Si by atoms, at 2.3 g/cm³", "nominal_atomic_percent": {"H": 25.97, "N": 37.66, "Si": 36.36}, "how_its_cells_were_made": "Learned potentials (NEPs) cooled 6 melts of about 121 atoms (starting temperature 3800 to 4000 K) at 8.3 to 8.8 K/ps, at the stated density. Of several coolings of each, the amorphous one of lowest energy was annealed by the learned potential PET-MAD. The amorphous ones were 6 from the NEP fitted to PBEsol. VASP, in r²SCAN+rVV10 without spin, then relaxed each glass's atoms at 0 K. Springs hindered gas molecules from forming while it was hot. The density is an input. So fast a quench leaves far more dangling bonds than a real film has, and the composition may really crystallise or unmix.", "cell": "Number 6 of 6. One cell's values scatter about the glass's.", "atoms_in_the_cell": {"H": 31, "N": 45, "Si": 43}, "structure": {"method": "A learned potential's quench, last relaxed in r²SCAN+rVV10 by our DFT code.", "cubic_cell_side_angstrom": 11.051, "positions_angstrom": {"H": [[2.02, 10.95, 4.86], [8.98, 6.25, 5.26], [1.98, 7.61, 2.06], [6.15, 1.93, 1.17], [10.52, 2.98, 2.45], [10.57, 7.12, 0.01], [9.55, 5.53, 10.05], [0.78, 0.56, 0.48], [0.81, 5.15, 2.25], [9.66, 2.11, 10.05], [4.19, 6.67, 9.04], [8.36, 2.71, 1.4], [3.34, 6.09, 11.01], [7.29, 4.82, 3.68], [11.04, 7.79, 8.55], [8.34, 7.65, 10.18], [1.14, 4.75, 10.81], [10.88, 2.24, 4.87], [1.91, 5.55, 4.42], [3.65, 2.04, 3.03], [7.33, 3.1, 10.98], [9.44, 5.14, 2.03], [1.83, 1.18, 2.53], [6.36, 8.06, 0.49], [10.84, 0.31, 4.54], [4.22, 8.39, 1.35], [5.31, 3.76, 3.47], [1.86, 1.9, 4.6], [1.94, 7.97, 9.73], [0.72, 0.49, 9.28], [3.3, 4.16, 1.38]], "N": [[5.95, 1.32, 4.1], [6.42, 9.74, 4.73], [6.01, 7.85, 6.77], [6.79, 2.99, 6.2], [7.53, 4.36, 8.73], [2.18, 1.18, 7.15], [7.92, 0.38, 11.02], [1.99, 8.4, 4.57], [0.6, 2.9, 8.84], [6.28, 10.69, 7.55], [5.86, 10.54, 1.79], [5.31, 5.86, 1.69], [10.59, 7.31, 2.99], [7.16, 5.79, 10.72], [1.63, 9.18, 7.25], [9.16, 9.01, 1.18], [4.97, 4.03, 10.46], [2.93, 10.37, 9.01], [7.56, 1.69, 8.48], [0.75, 9.88, 2.53], [8.24, 0.5, 5.75], [4.03, 10.14, 3.38], [2.9, 1.89, 9.92], [1.19, 3.78, 6.28], [9.65, 0.57, 2.16], [10.44, 4.8, 4.46], [3.27, 6.81, 6.61], [5.03, 5.11, 7.02], [5.43, 6.47, 4.4], [9.3, 10.89, 8.6], [3.97, 2.87, 5.54], [5.32, 0.53, 10.15], [9.17, 9.48, 3.81], [0.47, 6.71, 6.27], [7.67, 7.11, 2.53], [3.13, 10.7, 0.76], [8.54, 2.61, 4.03], [8.37, 9.2, 6.58], [9.46, 3.34, 6.77], [8.08, 6.72, 5.28], [3.96, 9.99, 6.12], [8.78, 6.74, 7.9], [0.04, 5.19, 8.38], [2.87, 4.45, 8.76], [4.94, 2.46, 8.15]], "Si": [[9.23, 2.23, 2.47], [10.42, 10.62, 3.35], [8.09, 10.77, 7.34], [8.12, 9.94, 5.05], [6.69, 6.74, 1.06], [4.67, 2.52, 3.98], [4.27, 9.82, 1.7], [3.59, 0.32, 10.26], [0.83, 5.23, 5.37], [4.31, 6.0, 3.16], [6.32, 0.61, 0.54], [1.61, 1.55, 8.78], [10.98, 3.69, 7.51], [1.56, 9.22, 9.0], [9.06, 8.16, 2.67], [10.58, 5.56, 2.87], [9.59, 8.2, 10.77], [5.92, 1.04, 8.54], [1.07, 8.23, 3.05], [2.76, 10.55, 7.26], [10.55, 6.67, 7.73], [6.67, 4.19, 10.26], [7.36, 1.81, 5.02], [8.31, 5.8, 9.33], [2.3, 2.44, 5.89], [10.41, 10.03, 9.67], [1.23, 4.43, 9.37], [9.83, 3.25, 5.0], [5.17, 3.41, 6.69], [3.71, 5.76, 7.98], [1.84, 7.79, 6.2], [5.66, 10.75, 3.55], [3.93, 3.17, 9.37], [4.97, 6.6, 6.08], [9.29, 10.69, 0.74], [4.19, 5.06, 0.6], [7.89, 3.17, 7.55], [7.12, 6.25, 3.95], [5.64, 9.56, 6.36], [1.62, 0.06, 1.58], [8.69, 1.08, 9.63], [7.78, 7.6, 6.73], [2.98, 9.85, 4.66]]}}, "density": {"method": "It's an input.", "g_per_cm3": 2.3}, "pressure": {"method": "The static pressure at that density, in r²SCAN+rVV10 by our DFT code.", "known_error": "It was within 1.5 GPa of VASP's in 19 films. It depends on the quench, and isn't a prediction of a deposited film's stress.", "gpa": -2.3}, "thermal_conductivity": {"method": "Calculated by the harmonic theory of Allen and Feldman, in r²SCAN+rVV10 without spin, by our plane-wave PAW DFT code. That relaxed the cell's atoms again at its volume, to 0.003 eV/Å, and found its force constants by perturbation theory, at 500 eV and the k-point (¼, ¼, ¼). They were interpolated to 4×4×4 wavevectors, with the long-ranged forces of the Born charges. A mode's diffusivity sums its couplings to the others by the heat flux, and we gave that sum's delta function a Gaussian's standard deviation of 1.8 meV, which is four spacings of the lower half of the modes. The modes have Bose–Einstein statistics, and the structure is frozen at every temperature. Anharmonicity, the long free paths of sound waves, any electrons' heat and a film's interfaces are left out.", "known_error": "It failed its check, and can read far too low. For 17 films of silicon nitride, silicon and carbon at room temperature, it gave a median 0.7 of the measured value, and 0.4 to 1.0 for eight in ten. It told them apart no better than one constant does. Hydrogenated silicon came out at a third of the measured value, and a bulk diamond-like carbon at under a tenth. Three carbon films read 0.8 to 1.5 at room temperature, and 0.4 to 0.9 at 100 K.", "cautions": ["Some of these results are doubtful; see the notes after them."], "at_300_k_w_per_m_k": 0.872, "along_x_y_and_z_at_300_k_w_per_m_k": [0.892, 0.812, 0.912], "by_temperature_w_per_m_k": {"100 K": 0.353, "150 K": 0.538, "200 K": 0.678, "250 K": 0.787, "300 K": 0.872, "400 K": 0.991, "500 K": 1.06, "600 K": 1.11}, "notes_on_the_results": {"cautions": ["In this cell, halving or doubling the Gaussian changes the value at 100 K by 12%."]}}, "dielectric_response": {"method": "Perturbation theory in r²SCAN+rVV10 by our DFT code, on a shifted 2×2×2 mesh, with the ions' part from the harmonic modes at Γ. One soft mode can dominate that part in a cell.", "known_error": "These weren't checked against measurements, and defect levels in a quenched cell's gap can inflate them. In 16 cells the electronic constant was a median 7% above that of a method in VASP, and the static one 11%.", "electronic_dielectric_constant": 3.75, "static_dielectric_constant": 6.46, "mean_born_charges_e": {"H": -0.42, "N": -2.41, "Si": 2.82}}, "run_times": ["r²SCAN+rVV10 relaxation, perturbation theory with a field and Allen–Feldman sums in our DFT code (119 atoms): 812 s on 16 vCPUs (AMD EPYC)."]}